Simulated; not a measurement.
{"formula": "CaCu2S2", "space_group": "P-3m1", "property": "phonon spectrum", "method": {"name": "harmonic phonons by finite displacements in r²SCAN", "program": "The DFT code for the forces and phonopy 4.13 for the interpolation, with our own scripts for the force constants and sums", "known_error": "In our tests of r²SCAN on insulators without moments, the highest optical frequency at Γ, without any longitudinal shift, was typically 1.3% from the measured one (91 crystals) and the entropy at 298 K 1.2% (62), with nine in ten within about 6 and 4%, but one soft polar mode was 30% too low."}, "notes": ["The force constants are from frozen waves at 8 distinct wavevectors, on a superlattice that is at least 13 Å across.", "The LO–TO splitting is from Born charges and ε∞ found by perturbation theory with r²SCAN.", "The optical frequencies at Γ are without the shift of the longitudinal modes.", "The sums over the modes are given whether or not the crystal survives to each temperature, and leave out anharmonicity and thermal expansion.", "An instability between the calculated wavevectors could be missed, as could a weak one to a uniform strain.", "The Debye temperature is that of a Debye spectrum with the same mean frequency, and can lie far from the usual one, which rests on the sound waves.", "The dispersion's lines are in the reciprocal axes of the conventional cell, and run from Γ up to the wave that doubles the primitive cell. A point with * is interpolated, which is least sure for the lowest branches, and can make a real mode imaginary. At ζ = 0 the longitudinal modes have their shift for that direction.", "The remaining notes are on the crystal's structure and ground state.", "r²SCAN puts Cu's and Ag's filled d levels too high, so such a compound's gap is typically 0.6 to 1.1 eV too narrow, and can close."], "caution": "The crystal's structure or ground state is in some doubt; see the notes after the results.", "structure": {"cell": {"a": 3.894, "c": 6.506}, "sites": [["Ca", "1a", 0, 0, 0], ["Cu", "2d", "1/3", "2/3", 0.3744], ["S", "2d", "1/3", "2/3", 0.7412]], "relaxed_in": "r²SCAN", "starting_structure": "a measured one from the Crystallography Open Database"}, "values": {"has_imaginary_modes": false, "highest_frequency_cm-1": 351, "optical_frequencies_at_gamma_cm-1": [74, 74, 100, 120, 120, 165, 229, 229, 229, 229, 257, 308], "highest_longitudinal_frequency_at_gamma_cm-1": 328, "frequencies_at_zone_boundary_cm-1": {"A": [40, 40, 64, 64, 96, 100, 140, 140, 193, 199, 199, 248, 248, 248, 351], "L": [71, 77, 83, 90, 96, 108, 152, 161, 211, 251, 259, 259, 262, 304, 309], "M": [74, 78, 83, 88, 99, 108, 161, 164, 216, 233, 245, 270, 285, 305, 308]}, "dispersion_cm-1": {"(ζ, 0, 0)": {"ζ = 0": [0, 0, 0, 74, 74, 100, 120, 121, 165, 229, 229, 229, 257, 293, 308], "ζ = 1/8*": [31, 38, 63, 75, 80, 98, 126, 135, 170, 226, 238, 241, 255, 289, 311], "ζ = 1/4": [61, 61, 77, 87, 91, 95, 141, 173, 181, 229, 235, 255, 271, 285, 315], "ζ = 3/8*": [71, 78, 79, 90, 95, 100, 156, 171, 206, 233, 243, 266, 277, 299, 313], "ζ = 1/2": [74, 78, 83, 88, 99, 108, 161, 164, 216, 233, 245, 270, 285, 305, 308]}, "(ζ, ζ, 0)": {"ζ = 0": [0, 0, 0, 74, 74, 100, 120, 121, 165, 229, 229, 229, 257, 293, 308], "ζ = 1/6*": [63, 73, 83, 88, 92, 95, 147, 176, 187, 231, 248, 251, 280, 283, 313], "ζ = 1/4": [78, 81, 88, 89, 99, 100, 165, 171, 205, 249, 262, 270, 283, 296, 304], "ζ = 1/3*": [82, 84, 84, 91, 102, 102, 160, 192, 192, 267, 267, 274, 291, 291, 298], "ζ = 1/2": [74, 78, 83, 88, 99, 108, 161, 164, 216, 233, 245, 270, 285, 305, 308]}, "(0, 0, ζ)": {"ζ = 0": [0, 0, 0, 74, 74, 100, 120, 120, 169, 229, 229, 229, 229, 308, 328], "ζ = 1/8*": [15, 15, 37, 73, 73, 100, 122, 122, 171, 220, 220, 237, 237, 297, 335], "ζ = 1/4*": [28, 28, 68, 70, 70, 100, 129, 129, 176, 211, 211, 243, 243, 278, 344], "ζ = 3/8*": [37, 37, 66, 66, 89, 100, 136, 136, 186, 203, 203, 246, 246, 258, 349], "ζ = 1/2": [40, 40, 64, 64, 96, 100, 140, 140, 193, 199, 199, 248, 248, 248, 351]}}, "density_of_states": {"bin_width_cm-1": 20, "percent_of_modes": [0, 0, 2, 12, 22, 3, 1, 4, 9, 3, 4, 5, 10, 9, 6, 8, 0, 0]}, "mean_frequency_cm-1": 176, "mean_frequency_by_element_cm-1": {"Ca": 191, "Cu": 96, "S": 248}, "debye_temperature_of_the_mean_frequency_K": 337, "widest_gap_cm-1": 12, "branch_groups": [{"branches": 6, "range_cm-1": [0, 108], "kinetic_energy_percent": {"Cu": 90}}, {"branches": 9, "range_cm-1": [120, 351], "kinetic_energy_percent": {"S": 62, "Ca": 32}}], "zero_point_energy_meV_per_atom": 32.7, "vibrational_free_energy_meV_per_atom": {"50 K": 32, "100 K": 28, "200 K": 9, "298 K": -21, "600 K": -154, "1000 K": -391}, "vibrational_entropy_J_per_K_mol_atoms": {"50 K": 3.8, "100 K": 11.6, "200 K": 24.5, "298 K": 33.4, "600 K": 50.2, "1000 K": 62.8}, "isochoric_heat_capacity_J_per_K_mol_atoms": {"50 K": 7.5, "100 K": 15.2, "200 K": 21.4, "298 K": 23.2, "600 K": 24.5, "1000 K": 24.8}, "isochoric_specific_heat_at_298_K_J_per_g_K": 0.502, "mean_on_site_force_constant_N_per_m": {"Ca": 93, "Cu": 41, "S": 123}, "rms_displacement_along_one_axis_at_298_K_Å": {"Ca": 0.089, "Cu": 0.127, "S": 0.086}, "rms_displacement_along_one_axis_at_0_K_Å": {"Ca": 0.05, "Cu": 0.055, "S": 0.05}, "rms_displacement_by_axis_at_298_K_Å": {"Ca": {"c": 0.092, "perpendicular to c": 0.088}, "Cu": {"c": 0.125, "perpendicular to c": 0.129}, "S": {"c": 0.086, "perpendicular to c": 0.086}}}, "ground_state": {"method": "r²SCAN", "program": "dft", "energy_above_hull_meV_per_atom": 17, "magnetic_order": "none"}, "notes_on_the_results": {"notes": ["The zone's boundary is listed only where a wave doubles the cell. The softest mode there has 61% of its kinetic energy on Cu, 24% on S and 16% on Ca, and moves the atoms mostly perpendicular to c. Cu moves furthest.", "The remaining notes are on the crystal's structure and ground state.", "Only estimates put some other structures of this formula higher, so one may still be lower. They rest partly on a stored DFT result in the DFT code's r²SCAN+rVV10, shifted by a fit to the scale of the DFT code's r²SCAN, and partly on a structure that a learned potential relaxed, and DFT didn't."]}, "run_times": {"this_property": ["r²SCAN single point, 13 runs: from 10 s (5 atoms, 384 k-points) to 43 s (10 atoms, 192 k-points) on 4 vCPUs (AMD EPYC), summing to 6.8 min.", "r²SCAN single point, 28 runs: from 10 s (10 atoms, 192 k-points) to 30 s (20 atoms, 96 k-points) on 16 vCPUs (AMD EPYC), summing to 9.4 min.", "r²SCAN DFPT permittivity and Born charges with their ground state (5 atoms, 196 k-points, further k-points of its own for the field's response): 44 s on 4 vCPUs (AMD EPYC).", "phonopy, phonon spectrum and thermal properties from given force constants (5 atoms): 2 s on 4 vCPUs (Intel Xeon).", "phonopy, phonon density of states from given force constants (5 atoms): 2 s on 4 vCPUs (Intel Xeon).", "phonopy, phonon dispersion from given force constants (5 atoms): 1 s on 4 vCPUs (Intel Xeon).", "Together these used 3.0 vCPU-hours."]}}